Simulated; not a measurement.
{"formula": "CsAuS", "space_group": "Cmcm", "property": "dielectric response", "method": {"name": "r²SCAN perturbation theory for the field, and r²SCAN+rVV10 finite displacements for the vibrations, at 0 K", "program": "dft", "known_error": "In our tests against measurements, in r²SCAN, electronic permittivities under 5, in transition metals' compounds, were typically 10% off (4 crystals), and static ones under 20 were 4% off (85, mostly measured at room temperature)."}, "notes": ["The indices and the reflectance, at normal incidence, hold well below the gap and above the vibrations, and the polarisability is by Clausius and Mossotti's relation. A single permittivity is a mean over directions, and the single index and the reflectance follow from the mean electronic permittivity. The principal indices are listed lowest first, and the birefringence is their spread.", "Tensors have x along a and y in the plane of a and b, and a Born tensor is that of the atom at its site's listed position, with a row for each direction of the field.", "The listed frequencies are harmonic, at Γ and transverse, with each degenerate set given once. Stability away from Γ wasn't calculated.", "The values leave out spin–orbit coupling.", "The remaining notes are on the crystal's structure and ground state.", "The gap in r²SCAN+rVV10 is typically 20 to 30% too narrow, by our tests.", "With spin–orbit coupling a gap in r²SCAN+rVV10 is usually too narrow, so it needn't be nearer the real one than the gap without."], "caution": "The crystal's structure or ground state is in some doubt; see the notes after the results.", "structure": {"cell": {"a": 6.92, "b": 8.431, "c": 6.633}, "sites": [["Cs", "4c", 0, 0.377, 0.25], ["Au", "4a", 0, 0, 0], ["S", "4c", 0, 0.8076, 0.25]], "relaxed_in": "r²SCAN+rVV10", "starting_structure": "a calculated one from the Materials Project"}, "values": {"static_permittivity": 7.42, "electronic_permittivity": 4.3, "ionic_permittivity": 3.12, "refractive_index": 2.07, "principal_refractive_indices": [1.847, 2.04, 2.306], "birefringence": 0.46, "reflectance_below_the_gap": 0.122, "electronic_polarisability_Å3_per_formula_unit": 12.1, "static_permittivity_tensor": [[5.44, 0, 0], [0, 6.65, 0], [0, 0, 10.2]], "electronic_permittivity_tensor": [[3.41, 0, 0], [0, 4.16, 0], [0, 0, 5.32]], "born_charges_e": [{"site": "Cs", "mean": 1.35, "tensor": [[1.46, 0, 0], [0, 1.38, 0], [0, 0, 1.21]]}, {"site": "Au", "mean": 0.1, "tensor": [[-0.55, 0, 0], [0, 0.17, -0.7], [0, -1.15, 0.67]]}, {"site": "S", "mean": -1.45, "tensor": [[-0.91, 0, 0], [0, -1.56, 0], [0, 0, -1.88]]}], "infrared_active_frequencies_cm-1": [44, 66, 72, 73, 87, 178, 324, 325], "permittivity_that_each_adds": [1.42, 0.51, 0.01, 0.7, 0.02, 0.16, 0.18, 0.11], "other_optical_frequencies_cm-1": [28, 54, 67, 71, 131, 323, 323], "highest_polar_longitudinal_frequency_cm-1": 340}, "ground_state": {"method": "r²SCAN+rVV10", "program": "dft", "energy_above_hull_meV_per_atom": 0, "magnetic_order": "none"}, "notes_on_the_results": {"notes": ["Of the 3.12 that the ions add to the mean permittivity, 1.42 comes from the vibration at 44 cm⁻¹ (kinetic energy 58% Cs and 34% Au), 0.70 from that at 73 cm⁻¹ (63% Cs and 32% Au) and 0.51 from that at 66 cm⁻¹ (58% Cs and 42% Au). The polar vibrations' mean frequency, weighted by what each adds and taken over inverse squares, is 56 cm⁻¹.", "The lowest optical vibration's kinetic energy is 80% Cs and 20% S, and the highest one's 78% S and 22% Au.", "The structure's symmetry forbids piezoelectricity.", "The remaining notes are on the crystal's structure and ground state.", "Learned potentials relaxed some other structures of this formula and put them higher, and DFT didn't calculate them, so one may still be lower."]}, "run_times": {"this_property": ["r²SCAN+rVV10 finite-difference Γ-point phonons with their ground state (6 atoms, 72 k-points): 21 s on 16 vCPUs (AMD EPYC).", "r²SCAN DFPT permittivity and Born charges with their ground state (6 atoms, 72 k-points, further k-points of its own for the field's response): 25 s on 4 vCPUs (AMD EPYC).", "Together these used 7.3 vCPU-minutes."]}}